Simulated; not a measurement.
{"formula": "RbKHI3", "space_group": "Cmcm", "property": "Bader charges", "method": {"name": "r²SCAN+rVV10, with Bader's analysis of the density", "program": "our DFT code", "known_error": "In our tests on over 100 crystals, our DFT code's and VASP's mean charges of an element differed by 0.01 e in the median, and by about 0.3 e at most, in perchlorates, where our DFT code's match a calculation with all the electrons."}, "notes": ["Sites are numbered by element in the order of the structure's list, and are given only where an element's atoms differ by 0.05 e or more.", "A Bader charge is not an oxidation state: in a salt it's usually smaller, and in an alloy it also counts how the atoms share the space.", "Our own script averages the atoms' charges, and gives any maximum of the density on a bond between two like atoms of a non-metal or metalloid to those atoms.", "The values leave out spin–orbit coupling.", "The remaining notes are on the crystal's structure and ground state.", "The gap of a halide in r²SCAN+rVV10 is typically 25 to 35% too narrow, by our tests.", "With spin–orbit coupling a gap in r²SCAN+rVV10 is usually too narrow, so it needn't be nearer the real one than the gap without."], "values": {"mean_charges_e": {"Rb": 0.84, "K": 0.83, "H": 0.09, "I": -0.59}, "charges_of_unlike_sites_e": {"I1": -0.81, "I2": -0.47}, "mean_basin_volumes_Å3": {"Rb": 30.5, "K": 23.1, "H": 5.6, "I": 60.9}}, "structure": {"cell": {"a": 5.093, "b": 16.96, "c": 11.433}, "sites": [["Rb", "4c", 0, 0.2586, 0.25], ["K", "4a", 0, 0, 0], ["H", "4c", 0, 0.6336, 0.25], ["I", "4c", 0, 0.9009, 0.25], ["I", "8f", 0, 0.3618, 0.5821]], "relaxed_in": "r²SCAN+rVV10", "starting_structure": "a calculated one from the Alexandria database"}, "ground_state": {"method": "r²SCAN+rVV10", "program": "our DFT code", "energy_above_hull_meV_per_atom": 60, "magnetic_order": "none"}, "notes_on_the_results": {"notes": ["The basins leave out 2% of the cell, where the density is under 0.001 electrons per bohr³."]}, "run_times": {"this_property": ["Our DFT code, r²SCAN+rVV10 single point with Bader charges (12 atoms, 96 k-points): 22 s on 4 vCPUs (AMD EPYC)."]}}